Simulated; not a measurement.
{"formula": "CaCoGe2", "space_group": "Cmcm", "property": "relaxed structure and formation energy", "method": {"name": "r²SCAN", "program": "dft", "known_error": "On alloys and other crystals with few anions or none in our tests, it missed measured formation enthalpies by 0.05 eV per atom and volumes by 1.5% on average. Its competing phases and elements may have used any of our builds. Put on one zero, their energies agreed within 0.13 meV per atom in nine of ten, but about one magnetic run in fifty ended in another state."}, "notes": ["The hull is built from a list of measured and predicted phases of these elements, in the same method. Most of those were relaxed by a learned potential and then loosely by DFT, which in a few left the potential's cell as it was.", "In our tests the cohesive energies of 22 transition metals missed by 0.4 eV per atom on average, and a compound carries its elements' errors in proportion.", "The states at the Fermi level are averaged over about 0.1 eV.", "The formation energy is relative to fcc Ca, ferromagnetic fcc Co (lower in r²SCAN than its usual form) and diamond Ge.", "r²SCAN puts the magnetic metals Cr, Fe and Co too low in energy beside many of their compounds, so one that has been made can seem unstable, most of all where that element is among its competing phases. In our tests, the formation energies of CoSb, Co₂P, Zr₂Co, HfCo₂, FeGe, FeSi and Cr₃Si lay about 0.1 to 0.2 eV per atom above measured ones, but those of Pt's alloys with Cr or Fe (CrPt₃, FePt, FePt₃ and Fe₃Pt) lay about as far below."], "values": {"formation_energy_eV_per_atom": -0.386, "energy_above_hull_meV_per_atom": 73, "cohesive_energy_eV_per_atom": 4.03, "band_gap_eV": 0.0, "states_at_fermi_level_per_eV_per_atom": 0.49, "unenhanced_sommerfeld_coefficient_mJ_per_K2_per_mol_of_atoms": 1.15, "density_g_per_cm3": 5.78, "volume_Å3_per_atom": 17.54, "magnetic_order": "none", "dimensions_of_bonding": 3, "is_polar": false, "nearest_neighbours_Å": {"Co–Ge": 2.42, "Ca–Co": 2.94}, "neighbours": {"Ca": "3 Co (1 at 2.94 and 2 at 3.13 Å), 10 Ge (4 at 3.02, 2 at 3.29 and 4 at 3.35 Å) and 2 Ca at 3.58 Å", "Co": "6 Ge (4 at 2.42 and 2 at 2.43 Å) and 3 Ca (1 at 2.94 and 2 at 3.13 Å)", "Ge": "3 Co (2 at 2.42 and 1 at 2.43 Å), 3 Ge (1 at 2.64 and 2 at 2.81 Å) and 5 Ca (2 at 3.02, 1 at 3.29 and 2 at 3.35 Å)"}, "shortest_distances_of_other_pairs_Å": {"Co–Co": 3.89}, "lowest_mixture_of_other_formulas": [{"formula": "CaCo2Ge2", "space_group": "I4/mmm", "share_of_atoms": 0.625, "formation_energy_eV_per_atom": -0.398, "structure_is_from": "the Materials Project"}, {"formula": "CaGe2", "space_group": "R-3m", "share_of_atoms": 0.375, "formation_energy_eV_per_atom": -0.56, "structure_is_from": "the Materials Project"}], "energy_above_that_mixture_meV_per_atom": 73}, "structure": {"cell": {"a": 3.893, "b": 10.792, "c": 6.68}, "sites": [["Ca", "4c", 0, 0.0592, 0.25], ["Co", "4c", 0, 0.7867, 0.25], ["Ge", "8f", 0, 0.3381, 0.0524]], "relaxed_in": "r²SCAN", "before_relaxation": {"source": "a guess, made by putting other elements into a known structure and scaling its cell", "space_group": "Cmcm", "cell": {"a": 3.898, "b": 9.696, "c": 7.533}, "sites": [["Ca", "4c", 0, 0.0638, 0.25], ["Co", "4c", 0, 0.7833, 0.25], ["Ge", "8f", 0, 0.3529, 0.0466]]}}, "notes_on_the_results": {"notes": ["DFT reaches this structure both by itself and after a learned potential has taken the relaxation's first steps. No distortion of lower symmetry was looked for, except any that an order of spins or orbitals brings, so the crystal may be unstable against one.", "Another structure of this formula, one built by analogy with a form of CaNiGe₂, in space group Cmcm too but with its atoms arranged differently, lies 29 meV per atom below the crystal. That structure has a formation energy of −0.415 eV per atom and 18.1 Å³ per atom, and is listed with 8 atoms in its primitive cell. On its own mesh of k-points, that structure's gap is zero in r²SCAN.", "No lower state came from starting with parallel or opposed spins. The first, coarse run had moments, which died in the relaxation."]}, "run_times": {"relaxation_and_ground_state": ["The learned potential PET-OMat, first guess at the structure, which DFT may not use (8 atoms): 11 s on 4 vCPUs (AMD EPYC).", "r²SCAN single point, 9 runs (8 atoms): from 9 s (240 k-points, light settings) to 30 s (240 k-points, spin-polarised, light settings) on 4 vCPUs (AMD EPYC), summing to 2.7 min.", "r²SCAN single point, 4 runs (16 atoms, spin-polarised, light settings): from 14 s (120 k-points) to 17 s (144 k-points) on 16 vCPUs (AMD EPYC), summing to 62 s.", "r²SCAN relaxation, 3 runs (8 atoms): from 17 s (300 k-points, spin-polarised, 6 steps) to 20 s (750 k-points, 4 steps) on 16 vCPUs (AMD EPYC), summing to 56 s.", "r²SCAN relaxation, 2 runs (8 atoms, 120 k-points): 9 s (2 steps) and 16 s (6 steps) on 4 vCPUs (AMD EPYC).", "r²SCAN single point with band energies (8 atoms, 324 k-points, bands at 286 k-points): 17 s on 16 vCPUs (AMD EPYC).", "Together these used 49 vCPU-minutes."]}}